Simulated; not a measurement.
{"formula": "LiPd6Pt", "space_group": "Fm-3m", "property": "optical response and colour of a metal", "method": {"name": "r²SCAN", "program": "dft", "known_error": "In our tests on 21 metals, its reflectance near 633 nm missed the measured one by 4 percentage points in the median, but by 19 to 28 in copper, TiN and AuAl₂, and in an earlier test by 38 in VN."}, "notes": ["The spectrum is that of independent particles, without local fields or spin–orbit coupling. The free electrons' damping isn't calculated, but taken as 0.1 eV. The transitions between bands are smeared by 0.1 eV, and their lifetimes, which would smooth peaks and dips, are left out.", "A reflectance is a flat surface's at normal incidence, and the colour is that of its mirror reflection in daylight. They and ε are means over polarisations. The film is free-standing and has that mean ε, and the sunlight is AM1.5G. The sphere is far smaller than the wavelength, and a value for a range is a mean over photon energy.", "These are the figures of the magnetic order that is given, and can change much with that order. The plasma energy and colour can be far off if the moments are false.", "The lowest plasmon is taken as the first energy at which ε₁ rises through zero with an ε₂ under 2, or under 5 if that zero is sharp. The strongest peak of energy loss can lie far higher."], "caution": "The crystal's structure or ground state is in some doubt; see the notes after the results.", "structure": {"cell": {"a": 7.76}, "sites": [["Li", "4a", 0, 0, 0], ["Pd", "24d", 0, 0.25, 0.25], ["Pt", "4b", 0.5, 0.5, 0.5]], "relaxed_in": "r²SCAN", "starting_structure": "a calculated one from the Open Quantum Materials Database"}, "values": {"unscreened_plasma_energy_of_free_electrons_eV": 5.82, "lowest_plasmon_eV": 7.52, "interband_onset_eV": null, "reflectance_percent": {"450 nm": 66, "550 nm": 68, "633 nm": 77, "650 nm": 78}, "permittivity_at_633_nm": {"ε1": -16, "ε2": 12}, "interband_ε2": {"0.5 eV": 156, "0.75 eV": 71, "1 eV": 48, "1.25 eV": 38, "1.5 eV": 22, "2 eV": 12, "3 eV": 8.4, "5 eV": 4.5}, "plasmonic_quality_−ε1/ε2_at_633_nm": 1.4, "colour_CIELAB": {"L*": 87, "a*": 4, "b*": 3, "C*": 5}, "sunlight_absorbed_by_an_opaque_piece_percent": 22, "daylight_through_a_10_nm_film_percent": 28, "absorption_of_a_small_sphere_in_water_um2_per_um3": {"400 to 700 nm": 17, "700 to 1350 nm": 2.0}, "mean_interband_ε2_from_800_to_2500_nm": 58}, "ground_state": {"method": "r²SCAN", "program": "dft", "energy_above_hull_meV_per_atom": 0, "magnetic_order": "ferromagnetic", "kind_of_order_is_decided_in_this_method": false}, "notes_on_the_results": {"notes": ["With the transitions between bands, the lowest plasmon lies at 7.52 eV, where the mean ε₁ rises through zero and ε₂, with the free electrons' part, is 1.9.", "The mean ε₂ of the transitions between bands is already over 1 at 0.3 eV, the lowest energy that is looked at, so no onset is given. A clear window, in which it stays under 1 just above the plasmon, is looked for only where the plasmon lies under 5 eV.", "The absorption of a small sphere of it in water has no strong, clear peak between 0.5 and 5 eV, but rises to 109 μm² per μm³ by 5 eV. The sphere's plasmon needs ε₁ near −3.5 and a small ε₂.", "The remaining notes are on the crystal's structure and ground state.", "The magnetic order is undecided, since the lowest states are too close to rank with confidence. DFT often gives a metal weak moments that the real one lacks, so this one's may not be real.", "Spin–orbit coupling takes the ground state's largest spin moment from 0.24 to 0.16 μB."]}, "run_times": {"this_property": ["r²SCAN single point with independent-particle optics (8 atoms, 9×9×9 k-mesh, 139 bands, k·p interpolation between the k-points, spin-polarised): 77 s on 4 vCPUs (AMD EPYC)."]}}